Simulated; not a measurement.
{"formula": "RbO2", "space_group": "Immm", "property": "magnetic ordering temperature, exchange couplings and magnons", "method": {"name": "r²SCAN linear response, with a classical Monte Carlo", "program": "The DFT code and UppASD 6.0.2", "known_error": "Our tests had too few crystals with such spins to give its error."}, "notes": ["These values belong to the calculated collinear order, which may well not be the real one, and another order would have others.", "The spins are turned slightly, with all the electrons free to relax, and the energy is mapped on E = −Σ J e·e over pairs of unit vectors, so a positive J favours parallel spins.", "The response is on a k-mesh of 240 points, with 72 empty bands and a smearing of 0.05 eV.", "The Curie–Weiss temperature is much rougher than an ordering temperature, and can have the wrong sign where couplings compete.", "With the same couplings, quantum spins S would have mean-field and Curie–Weiss temperatures (S + 1)/S times as large as these classical ones.", "The remaining notes are on the crystal's structure and ground state.", "Where the moments lie on non-metals, the gap in r²SCAN can be far narrower than a hybrid functional's.", "r²SCAN can choose the wrong magnetic order, or give one to a crystal that really has none."], "caution": "Some of these results are doubtful; see the notes after them.", "structure": {"cell": {"a": 3.895, "b": 4.317, "c": 7.002}, "sites": [["Rb", "2a", 0, 0, 0], ["O", "4i", 0, 0, 0.4049]], "relaxed_in": "r²SCAN", "starting_structure": "a measured one from the Crystallography Open Database"}, "values": {"curie_temperature_K": null}, "ground_state": {"method": "r²SCAN", "program": "dft", "energy_above_hull_meV_per_atom": 0, "magnetic_order": "ferromagnetic", "kind_of_order_is_decided_in_this_method": false}, "notes_on_the_results": {"notes": ["None of the figures below is given as a value, since its spins lie on molecules or small clusters, whose atoms turn together, and the model takes each atom for a spin of its own.", "In this calculation it is an insulator. That is judged on a k-mesh, between whose points so narrow a gap may close. Its spins are O 0.50 μB, with what they induce around them.", "The chief couplings in meV, each with the first atom's number of such neighbours: O–O +233.3 (1 at 1.33 Å), +1.3 (4 at 3.63 Å), −0.15 (2 at 3.89 Å), −0.13 (2 at 4.12 Å), +0.41 (8 at 4.55 Å).", "All of one atom's couplings add up to: O +240 meV. The model fades them out between 7 and 14 Å, and each sum is of the faded ones, though the chief couplings are given whole.", "In the model this order is stable against every small turn, so no spiral, canting or other order lies lower.", "In a classical Monte Carlo (UppASD) it is disordered even at a twenty-fifth of the 929 K of mean field, so no ordering temperature or magnons are given. Its couplings of over a twentieth of the strongest join the spins only into small groups. The Curie–Weiss temperature is +929 K.", "The remaining notes are on the crystal's structure and ground state.", "Its volume ends 8% smaller than in the measured structure from which it began, which is beyond the usual error.", "The crystal's relaxation began in space group I4/mmm with 3 atoms in the primitive cell, and didn't keep that symmetry.", "The magnetic order is undecided, since an order that lay near or below parallel spins in rougher runs has no final run on this structure.", "The gap depends on the magnetic order: on the k-points of the final runs in r²SCAN, an order with opposed spins at +2.9 meV per O has a gap about 0.3 eV wider than the given order's."]}, "run_times": {"this_property": ["r²SCAN single point (6 atoms, 128 k-points, spin-polarised, light settings): 11 s on 4 vCPUs (AMD EPYC).", "r²SCAN single point with exchange couplings (6 atoms, 240 k-points, spin-polarised): 6.5 min on 4 vCPUs (AMD EPYC).", "UppASD, classical Heisenberg Monte Carlo temperature scan with the model's ground state and spin waves (4 spins and 768 couplings per cell, supercells of some thousands of spins): 8 s on 16 vCPUs (AMD EPYC).", "Together these used 29 vCPU-minutes."]}}